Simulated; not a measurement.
{"film": "amorphous In–Zn oxide (In:Zn = 1:1)", "defect": "an oxygen vacancy", "method": "Plane-wave PAW DFT in VASP 6.6.1, with the potentials In_d, Ga_d_GW, Zn, O and H, at 450 eV, in a periodic amorphous cell of about 72 metal atoms, made self-consistent at the one k-point (¼, ¼, ¼). Each run begins with a rough one in PBEsol, which in a charged cell gives a BRMIX warning, as it starts from neutral atoms. Every run is a single point at a structure that r²SCAN relaxed in our DFT code, in a cell that a learned potential had quenched. A defect's structure is a minimum from a search about one site. It needn't be the lowest there, nor its charge the stable one. The cell has one defect for about 100 O, and a uniform background cancels any charge. Its O are matched to the perfect film's by the least movement, which also names any vacant site, and a distance from the defect is from the nearest of that site and its H. r²SCAN and LAK are meta-GGAs, and HSE06 is a screened hybrid. A quadrupole coupling, as NMR sees it, is C_Q = eQV_zz/h, where V_zz is the largest principal value in size of the electric field gradient at the nucleus, with the atoms at rest and no spin. η is that tensor's asymmetry, from 0 to 1, and near 1 the sign of C_Q means little. Q is 2.85783 for ²H, −25.58 for ¹⁷O, 772 for ¹¹⁵In, 107 for ⁷¹Ga and 122 for ⁶⁷Zn, in mb (Pyykkö, Mol. Phys. 116, 1328, 2018), the last good to 8%. The cores are frozen, so their polarisation is left out. The atoms described are any H, any hydroxyl's O, the nearest metal to any H on metal and, where electrons are trapped, the nearby metal or pair of metals whose spheres gain most s electrons in r²SCAN. Beside an H, those must also match the metals that hold the electrons in our DFT code. If that leaves no O or no metal, the most changed one is added, which is that within 4 Å whose 1s level the defect moves most, up or down. In, Ga and Zn count as bonded to O within 2.65, 2.35 and 2.5 Å, and to H within 2.45, 2.2 and 2.25, and H to O within 1.3.", "film's_making": "The film is modelled by 7 cubic, periodic and stoichiometric cells of 162 atoms, with no surface and no hydrogen of their own. A learned potential cooled each from a melt, at 10 K/ps from 1,900 to 700 K, at no pressure. 5 more of this film's cells were dropped for beginning to crystallise. r²SCAN relaxed the cells to zero pressure, though a cube keeps a shear stress of about 1 GPa, and aged them: it put a vacancy (neutral, and +2) or a proton at each O, or a hydride beside each metal atom, relaxed, undid that and relaxed again, and kept any form that was over 0.04 eV lower with no O–O or metal–metal bond. A wider search can still find lower ones. A sputtered or ALD film isn't made so, and its structure may differ.", "known_errors": "Against PySCF's r²SCAN with all electrons in 11 small molecules, the gradients at In, Ga and Zn were on average 10 to 12% too small with the usual potentials, and 2 to 4% with semicore ones, which free the next s and p shells. With either they were about 4% too small at O, and 3% too large at H. In four cells of amorphous InGaZnO₄, semicore potentials raised In's by 10%, Ga's by 9% and Zn's by 4%. No value here is corrected for that. In five defects' cells with the usual potentials, a cutoff of 600 eV or four k-points moved an element's in r²SCAN by under 1% on average. No larger cell was tried, and no second code has repeated a film.", "lab_check": "Against seven measured couplings of Zn, Ga and O in crystalline oxides and hydroxides, r²SCAN's median miss was 20%, which misses our bar of 15%, LAK's 20% and HSE06's 18%. r²SCAN's were 20 to 26% too small at three Ga, 43% at the one Zn, and up to 17% too large at three O. With semicore potentials, which we tried afterwards, its median miss was 18%. We found none at In or H, or in a film.", "series": "Quadrupole couplings: oxygen vacancies in amorphous In–Zn oxide (In:Zn = 1:1)", "cell": {"name": "cell 1, site 76", "atoms_with_no_defect": "In36 Zn36 O90", "side_Å": 12.82, "film's_density_g/cm³": 6.32}, "charge": "+2", "metals_about_the_vacant_site_in_the_perfect_film": "In2Zn2", "atoms_within_4_Å_of_the_defect_or_described_below,_by_their_numbers_in_this_cell,_xyz_in_Å": "the vacant site: 0.00 0.00 0.00; Zn 53: -1.59 1.42 -0.95; In 12: 1.46 1.83 0.79; O 125: -0.11 -2.38 -1.07; O 76: 2.60 0.29 -0.16; In 1: -0.40 -2.42 1.12; O 90: -0.08 2.63 -0.60; O 93: -1.64 -0.91 2.12; O 108: -1.59 0.39 -2.49; O 122: -0.28 2.14 2.07; Zn 67: -0.52 -1.23 -2.76; Zn 65: 2.82 -1.06 1.19; O 105: 1.43 -2.04 2.15; O 148: -2.64 1.99 0.49; O 86: 1.55 -1.00 -2.87; In 30: -2.26 1.16 2.36; O 136: 2.09 0.86 2.78; Zn 39: 3.06 -1.11 -1.60; O 144: -2.34 -3.11 0.53; O 72: 2.33 2.43 -2.05", "nuclei": [{"nucleus": "¹⁷O of atom 90", "is": "the most changed O within 4 Å", "neighbours_(and_how_many_O_each_metal_has)": "Zn at 1.97 Å (3 O), In at 2.12 Å (5 O), In at 2.23 Å (5 O), In at 2.27 Å (6 O)", "from_the_defect_Å": 2.7, "in_the_perfect_film": "Zn at 2.03 Å (4 O), In at 2.09 Å (5 O), In at 2.19 Å (6 O), In at 2.27 Å (6 O)", "moved_from_there_Å": 0.17, "in_the_perfect_film_in_r²SCAN": {"C_Q_MHz": -2.11, "η": 0.42}, "C_Q_MHz": {"r²SCAN": -2.07, "LAK": -1.92, "HSE06": -2.23}, "η": {"r²SCAN": 0.45, "LAK": 0.58, "HSE06": 0.32}}, {"nucleus": "⁶⁷Zn of atom 53", "is": "the most changed metal within 4 Å", "neighbours": "O at 1.85, 1.87 and 1.97 Å; nearest metal Zn at 2.98 Å", "from_the_defect_Å": 2.33, "in_the_perfect_film": "O at 1.90, 1.94, 2.01 and 2.03 Å; nearest metal Zn at 2.73 Å", "moved_from_there_Å": 0.35, "in_the_perfect_film_in_r²SCAN": {"C_Q_MHz": -21.7, "η": 0.63}, "C_Q_MHz": {"r²SCAN": 54.2, "LAK": 54.9, "HSE06": 54.9}, "η": {"r²SCAN": 0.5, "LAK": 0.49, "HSE06": 0.55}}], "other_atoms_within_4_Å": {"columns": "the atom (and its neighbours), its distance from the defect in Å, C_Q in MHz in the perfect film in r²SCAN, the same here in r²SCAN, LAK and HSE06, and η here in r²SCAN", "rows": ["In 12 (5 O, was 6 O) 2.47 -190 -224 -220 -238 0.15", "O 125 (In3Zn) 2.61 1.48 2.32 2.24 2.37 0.21", "O 76 (In2Zn2) 2.62 2.76 3.16 2.93 3.38 0.68", "In 1 (6 O) 2.70 -129 232 228 245 0.66", "O 93 (In3Zn) 2.83 -2.11 2.27 2.12 2.36 0.80", "O 108 (Zn4) 2.98 1.97 -1.92 -1.85 -1.94 0.74", "O 122 (In3Zn) 2.99 2.07 -2.23 -2.08 -2.40 0.70", "Zn 67 (5 O, was 4 O) 3.07 22.4 13.2 13.5 13.4 0.66", "Zn 65 (4 O) 3.24 33.1 29.9 30.6 30.5 0.29", "O 105 (In2Zn2) 3.28 1.80 1.76 1.70 1.88 0.77", "O 148 (In3Zn) 3.34 2.38 2.57 2.48 2.63 0.73", "O 86 (InZn3) 3.41 1.64 -2.81 -2.61 -2.93 0.82", "In 30 (5 O) 3.47 -293 -309 -306 -328 0.27", "O 136 (InZn3) 3.58 -1.49 -1.55 -1.43 -1.65 0.69", "Zn 39 (4 O) 3.63 -25.2 -21.2 -21.3 -22.3 0.84", "O 144 (In4) 3.93 -0.88 1.44 1.36 1.52 0.79", "O 72 (In3Zn) 3.94 2.74 3.01 2.94 3.09 0.89"]}, "run_times": ["r²SCAN ground state, with core levels and field gradients, in VASP, 2 runs (161 to 162 atoms): 546 to 607 s each on 16 vCPUs (AMD EPYC, Intel Xeon).", "LAK ground state, with core levels and field gradients, in VASP (161 atoms): 604 s on 16 vCPUs (Intel Xeon).", "HSE06 ground state, with core levels and field gradients, in VASP (161 atoms): 1,767 s on 16 vCPUs (Intel Xeon)."]}